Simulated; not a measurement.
{"material": "amorphous MgSiO₃ on Ge₇Sn", "family": "amorphous insulators on silicon, germanium and other cubic channels", "design": {"channel": "Ge7Sn", "host": "Mg", "guest": "Si", "share": 0.5, "nitrogen": 0}, "what": "one periodic stack of amorphous MgSiO₃ and Ge₇Sn(001), with two interfaces", "formula": "Mg31Sn12Ge76O109Si31", "method": "A stack is periodic, with two abrupt interfaces on Ge₇Sn(001), and has no native oxide, interlayer, hydrogen or fixed charge. The insulator has just enough extra anions to take the electrons of the faces' cut bonds. The channel is an unstrained, ordered cell of eight atoms, and not a random alloy. The insulator was melted and quenched between the faces by the learned potential PET-MAD, with every mass set to 25 u, under restraints that keep the channel whole, its back bonds free of anions, the anions apart and the film unpolarised. Then r²SCAN relaxed it for up to about eight steps at one k-point, with the channel's inner planes held, and lined up the two sides by the potentials at their atoms. The insulator's edges are medians over 6 cells of the glass alone, which PET-MAD quenched and r²SCAN relaxed. They are from PBE0 with 1/ε∞ of exact exchange, in one snapshot of PET-MAD's zero-point and 300 K vibrations. The channel's edges are HSE06's at r²SCAN's lattice, with the valence edge raised as spin–orbit coupling raises r²SCAN's. The code is our DFT code, but for the channel's lattice and spin–orbit shift and the glass's ε∞, which are VASP's.", "check_against_measurements": {"summary": "This method failed its check, against internal photoemission from one group on 12 channels and photoemission from seven groups on silicon. Between channels, a change in the insulator's conduction edge over the channel's valence edge was 0.68 eV off (root mean square), where 0.5 was allowed and predicting no change gives 0.70. A change of insulator was 0.69 eV off for electrons, against 0.64, and 0.87 for holes, against 0.92. Without silica, both were about twice as far off as predicting no change. Against internal photoemission, the conduction edges of insulators other than silica lay 0.5 eV too low on silicon, on average, and 0.5 eV too high on germanium. Barriers for holes were 0.7 eV too high on average, and Al₂O₃'s and HfO₂'s on silicon 0.9 to 2.3 eV too high. Nine of the alloy channels weren't compared, SiGe among them. The channel's gap, which the barrier for electrons subtracts, is unchecked, as are the density, the permittivity and the bonds.", "properties": {}}, "caveats": ["The potential feels no long-range field, and it sets where the ions near the interface end up, and so the interface's dipole. Melting eight pairs again in r²SCAN moved their mean barriers by up to 0.7 eV, and the standard errors leave that out.", "A stack has a gap if r²SCAN gives it over 0.3 eV at its one k-point. The others are averaged in, and the mean is unsound if they are the majority.", "By our own rule, a cell is partly crystallised if its cations' strongest Bragg peak is over half a perfect crystal's. Glassy ones have 0.15 to 0.4 of it, and some lie between.", "The hybrid's gaps of these glasses can miss those of real films by about 2 eV either way. Silica's is 9.9 eV against a measured 8.9 (Afanas'ev and Stesmans, 2000)."], "caution": "Some of these results are doubtful; see the notes after them.", "this_stack": {"electron_barrier_ev": 4.141, "hole_barrier_ev": 3.701, "r2scan_gap_at_one_k_point_ev": 0.3}, "mean_of_all_stacks": {"electron_barrier_ev": 3.908, "hole_barrier_ev": 3.934, "percent_with_a_gap": 70.0}, "partly_crystallised": false, "strongest_bragg_peak_of_the_cations": 0.135, "mean_atom_of_the_channel_faces": {"bonds_to_insulator_anions": 1.938, "bonds_to_insulator_cations": 0.062, "bonds_along_the_face": 0.125, "share_with_under_four_bonds": 0.0}, "largest_force_left_ev_angstrom": 0.079, "quench_ps": 13.8, "structure_from_learned_potential": {"lattice_angstrom": [[11.592, 0.0, 0.0], [0.0, 11.592, 0.0], [0.0, 0.0, 33.131]], "sites_fractional": [["Ge", 0.06, 0.0448, 0.4414], ["Ge", 0.2056, 0.2155, 0.4387], ["Ge", 0.9795, 0.4735, 0.4433], ["Ge", 0.2485, 0.7624, 0.4282], ["Ge", 0.4614, 0.9505, 0.4498], ["Ge", 0.7577, 0.2656, 0.4442], ["Ge", 0.5321, 0.5136, 0.4367], ["Ge", 0.7092, 0.7472, 0.4492], ["Ge", 0.1139, 0.3657, 0.3955], ["Sn", 0.3792, 0.119, 0.4003], ["Ge", 0.1237, 0.8935, 0.3915], ["Sn", 0.3769, 0.6143, 0.3908], ["Ge", 0.6354, 0.3725, 0.3943], ["Sn", 0.8743, 0.1145, 0.4008], ["Ge", 0.6085, 0.8712, 0.3979], ["Sn", 0.8746, 0.6419, 0.4038], ["Ge", 0.9938, 0.246, 0.3505], ["Ge", 0.2538, 0.003, 0.3487], ["Ge", 0.0022, 0.7577, 0.3521], ["Ge", 0.2381, 0.4867, 0.3505], ["Ge", 0.5047, 0.2535, 0.3524], ["Ge", 0.7405, 0.9908, 0.3536], ["Ge", 0.5034, 0.7519, 0.3486], ["Ge", 0.7546, 0.5047, 0.3525], ["Ge", 0.125, 0.125, 0.3076], ["Ge", 0.375, 0.375, 0.3076], ["Ge", 0.125, 0.625, 0.3076], ["Ge", 0.375, 0.875, 0.3076], ["Ge", 0.625, 0.125, 0.3076], ["Ge", 0.875, 0.375, 0.3076], ["Ge", 0.625, 0.625, 0.3076], ["Ge", 0.875, 0.875, 0.3076], ["Ge", 0.0041, 0.9959, 0.2653], ["Ge", 0.2459, 0.2541, 0.2653], ["Ge", 0.0041, 0.4959, 0.2653], ["Ge", 0.2459, 0.7541, 0.2653], ["Ge", 0.5041, 0.9959, 0.2653], ["Ge", 0.7459, 0.2541, 0.2653], ["Ge", 0.5041, 0.4959, 0.2653], ["Ge", 0.7459, 0.7541, 0.2653], ["Ge", 0.125, 0.375, 0.2201], ["Sn", 0.375, 0.125, 0.2201], ["Ge", 0.125, 0.875, 0.2201], ["Sn", 0.375, 0.625, 0.2201], ["Ge", 0.625, 0.375, 0.2201], ["Sn", 0.875, 0.125, 0.2201], ["Ge", 0.625, 0.875, 0.2201], ["Sn", 0.875, 0.625, 0.2201], ["Ge", 0.0041, 0.2541, 0.1749], ["Ge", 0.2459, 0.9959, 0.1749], ["Ge", 0.0041, 0.7541, 0.1749], ["Ge", 0.2459, 0.4959, 0.1749], ["Ge", 0.5041, 0.2541, 0.1749], ["Ge", 0.7459, 0.9959, 0.1749], ["Ge", 0.5041, 0.7541, 0.1749], ["Ge", 0.7459, 0.4959, 0.1749], ["Ge", 0.125, 0.125, 0.1327], ["Ge", 0.375, 0.375, 0.1327], ["Ge", 0.125, 0.625, 0.1327], ["Ge", 0.375, 0.875, 0.1327], ["Ge", 0.625, 0.125, 0.1327], ["Ge", 0.875, 0.375, 0.1327], ["Ge", 0.625, 0.625, 0.1327], ["Ge", 0.875, 0.875, 0.1327], ["Ge", 0.0051, 0.9973, 0.0908], ["Ge", 0.2444, 0.2561, 0.0903], ["Ge", 0.0034, 0.4976, 0.0898], ["Ge", 0.2559, 0.7463, 0.0911], ["Ge", 0.5099, 0.9922, 0.0882], ["Ge", 0.7527, 0.2498, 0.0891], ["Ge", 0.5056, 0.4978, 0.089], ["Ge", 0.7574, 0.7442, 0.089], ["Ge", 0.1252, 0.3804, 0.0462], ["Sn", 0.3817, 0.1345, 0.0466], ["Ge", 0.1383, 0.8766, 0.0519], ["Sn", 0.3833, 0.6272, 0.0412], ["Ge", 0.6462, 0.3896, 0.0466], ["Sn", 0.8801, 0.1195, 0.0418], ["Ge", 0.6448, 0.8687, 0.0446], ["Sn", 0.8882, 0.621, 0.0382], ["Ge", 0.9953, 0.272, 0.0002], ["Ge", 0.2609, 0.9888, 0.0065], ["Ge", 0.013, 0.7835, 0.0027], ["Ge", 0.2491, 0.4911, 0.0001], ["Ge", 0.5341, 0.2537, 0.0078], ["Ge", 0.7825, 0.9641, 0.9949], ["Ge", 0.5578, 0.718, 0.0007], ["Ge", 0.7599, 0.49, 0.9906], ["Si", 0.0999, 0.4849, 0.6918], ["Mg", 0.546, 0.1201, 0.7968], ["O", 0.05, 0.1901, 0.6282], ["Si", 0.4101, 0.9594, 0.6507], ["Mg", 0.1857, 0.5641, 0.8488], ["Si", 0.4088, 0.3178, 0.5889], ["O", 0.8756, 0.2148, 0.6825], ["Mg", 0.3406, 0.182, 0.8657], ["O", 0.5134, 0.0834, 0.9201], ["Mg", 0.1345, 0.5283, 0.6117], ["Si", 0.9352, 0.4047, 0.8493], ["Mg", 0.1967, 0.2426, 0.6518], ["Si", 0.5878, 0.3437, 0.7923], ["O", 0.2874, 0.2537, 0.5966], ["O", 0.1403, 0.6746, 0.8886], ["O", 0.787, 0.9182, 0.7852], ["Si", 0.1355, 0.1244, 0.9342], ["O", 0.4151, 0.6112, 0.535], ["Si", 0.1941, 0.2075, 0.7911], ["O", 0.873, 0.7369, 0.6563], ["O", 0.0668, 0.4395, 0.8528], ["O", 0.0871, 0.7737, 0.9543], ["Mg", 0.6069, 0.9132, 0.539], ["Si", 0.178, 0.6766, 0.9337], ["Mg", 0.3715, 0.309, 0.9329], ["O", 0.0196, 0.5717, 0.6631], ["Si", 0.0509, 0.9155, 0.7575], ["O", 0.6324, 0.1337, 0.9912], ["Si", 0.6582, 0.4642, 0.7157], ["Si", 0.3158, 0.6039, 0.6817], ["O", 0.0612, 0.0439, 0.9024], ["O", 0.8418, 0.2169, 0.6046], ["Mg", 0.7875, 0.1895, 0.5396], ["O", 0.3239, 0.864, 0.6333], ["O", 0.7228, 0.8046, 0.4974], ["Si", 0.3968, 0.8307, 0.9406], ["Mg", 0.8063, 0.9936, 0.591], ["Mg", 0.7071, 0.6753, 0.7719], ["Si", 0.7114, 0.5101, 0.5703], ["O", 0.4483, 0.4054, 0.6241], ["O", 0.1556, 0.0365, 0.9722], ["O", 0.0159, 0.4886, 0.4943], ["O", 0.0434, 0.4365, 0.5716], ["O", 0.4511, 0.0532, 0.6172], ["O", 0.916, 0.8838, 0.9785], ["O", 0.6041, 0.0343, 0.7522], ["Mg", 0.0021, 0.2597, 0.5778], ["O", 0.0442, 0.2247, 0.951], ["Si", 0.7163, 0.5259, 0.8956], ["Si", 0.6879, 0.9217, 0.7491], ["Si", 0.9489, 0.4405, 0.5345], ["Si", 0.2319, 0.063, 0.721], ["O", 0.4063, 0.5017, 0.6941], ["O", 0.2556, 0.1821, 0.9189], ["Si", 0.5014, 0.9917, 0.8822], ["Si", 0.0089, 0.7106, 0.6521], ["O", 0.819, 0.4734, 0.8667], ["O", 0.0511, 0.9842, 0.49], ["O", 0.582, 0.5068, 0.8847], ["Mg", 0.8742, 0.456, 0.7475], ["Si", 0.6112, 0.1597, 0.9425], ["Si", 0.9206, 0.1545, 0.6411], ["O", 0.7465, 0.9383, 0.7052], ["O", 0.2006, 0.5714, 0.7083], ["Si", 0.5685, 0.1248, 0.605], ["Si", 0.6352, 0.7568, 0.5994], ["O", 0.5174, 0.977, 0.4958], ["O", 0.9413, 0.701, 0.8365], ["O", 0.8737, 0.6179, 0.7656], ["O", 0.8943, 0.0166, 0.6392], ["O", 0.8312, 0.5195, 0.5428], ["O", 0.0773, 0.8046, 0.6775], ["O", 0.5282, 0.7805, 0.95], ["Mg", 0.6755, 0.8124, 0.9174], ["Mg", 0.6279, 0.0505, 0.6906], ["Si", 0.082, 0.7795, 0.5624], ["O", 0.473, 0.4494, 0.4797], ["Si", 0.0277, 0.0266, 0.5372], ["O", 0.7162, 0.7193, 0.8275], ["Mg", 0.3544, 0.2952, 0.7435], ["O", 0.6625, 0.621, 0.9827], ["Si", 0.4471, 0.3852, 0.6719], ["Mg", 0.2334, 0.2358, 0.5401], ["Mg", 0.7665, 0.0162, 0.8887], ["O", 0.8907, 0.0493, 0.544], ["O", 0.0707, 0.9208, 0.5665], ["O", 0.2865, 0.1348, 0.7598], ["O", 0.4031, 0.9002, 0.8984], ["O", 0.5196, 0.4457, 0.8148], ["O", 0.1412, 0.1482, 0.7012], ["O", 0.2414, 0.3382, 0.7842], ["O", 0.3519, 0.5404, 0.8599], ["Si", 0.9858, 0.6676, 0.7904], ["O", 0.4977, 0.2642, 0.7679], ["O", 0.1532, 0.4051, 0.6567], ["Mg", 0.8441, 0.2989, 0.9238], ["O", 0.3095, 0.7238, 0.9406], ["O", 0.2845, 0.6109, 0.6334], ["Mg", 0.2396, 0.8339, 0.686], ["O", 0.456, 0.0682, 0.8446], ["O", 0.981, 0.7355, 0.5342], ["O", 0.6542, 0.2495, 0.8195], ["O", 0.9062, 0.3092, 0.5315], ["O", 0.0972, 0.145, 0.5458], ["O", 0.3686, 0.7235, 0.6981], ["O", 0.2463, 0.2639, 0.4848], ["Mg", 0.9923, 0.8858, 0.9187], ["O", 0.2025, 0.1551, 0.8357], ["O", 0.9064, 0.3843, 0.8011], ["O", 0.8578, 0.0723, 0.8427], ["O", 0.8473, 0.1365, 0.7701], ["O", 0.6896, 0.6487, 0.5723], ["Mg", 0.8189, 0.235, 0.8174], ["O", 0.3651, 0.2808, 0.6854], ["O", 0.1923, 0.6705, 0.4636], ["O", 0.7349, 0.4626, 0.6151], ["O", 0.6226, 0.9293, 0.8759], ["O", 0.1666, 0.5594, 0.9611], ["O", 0.5183, 0.2352, 0.5805], ["O", 0.972, 0.9805, 0.7257], ["O", 0.758, 0.6623, 0.8994], ["O", 0.634, 0.1632, 0.6463], ["O", 0.727, 0.1761, 0.9166], ["O", 0.3844, 0.3889, 0.5475], ["O", 0.9173, 0.2763, 0.8696], ["O", 0.0317, 0.7818, 0.7659], ["Si", 0.4706, 0.4871, 0.5272], ["O", 0.7259, 0.9559, 0.9465], ["O", 0.6548, 0.0617, 0.5728], ["O", 0.354, 0.8378, 0.4606], ["Mg", 0.7643, 0.602, 0.657], ["O", 0.3218, 0.0135, 0.6877], ["O", 0.422, 0.3305, 0.8772], ["O", 0.7068, 0.2159, 0.4887], ["O", 0.0605, 0.7047, 0.6059], ["O", 0.6308, 0.7095, 0.645], ["O", 0.0112, 0.981, 0.8005], ["O", 0.0313, 0.4253, 0.7281], ["Si", 0.4611, 0.4589, 0.86], ["Mg", 0.5454, 0.7546, 0.6974], ["O", 0.0601, 0.2077, 0.7804], ["O", 0.8792, 0.3548, 0.9805], ["O", 0.3387, 0.3866, 0.9809], ["O", 0.6195, 0.8022, 0.7498], ["O", 0.6212, 0.6223, 0.458], ["Mg", 0.8191, 0.7331, 0.5402], ["O", 0.8488, 0.8519, 0.8852], ["O", 0.1851, 0.9398, 0.7415], ["Mg", 0.0864, 0.4156, 0.7856], ["O", 0.6277, 0.5971, 0.7206], ["Mg", 0.8942, 0.9002, 0.6815], ["O", 0.523, 0.921, 0.6749], ["Mg", 0.2977, 0.6999, 0.5076], ["Mg", 0.9739, 0.1593, 0.7287], ["Si", 0.8195, 0.7359, 0.8575], ["O", 0.3668, 0.9101, 0.9794], ["Mg", 0.7495, 0.3107, 0.6489], ["O", 0.8525, 0.3877, 0.4466], ["Mg", 0.0351, 0.1178, 0.8483], ["O", 0.7354, 0.846, 0.5821], ["O", 0.7433, 0.4528, 0.9374], ["Si", 0.872, 0.0233, 0.7965], ["O", 0.6802, 0.4075, 0.7608], ["O", 0.5167, 0.8042, 0.58], ["Mg", 0.3527, 0.7366, 0.5945], ["O", 0.5329, 0.2794, 0.9531], ["O", 0.5819, 0.375, 0.688], ["O", 0.2179, 0.7484, 0.5549], ["O", 0.7849, 0.4577, 0.6948], ["O", 0.5996, 0.4607, 0.5464], ["O", 0.0959, 0.5845, 0.7949]]}, "structure_after_r2scan": {"lattice_angstrom": [[11.592, 0.0, 0.0], [0.0, 11.592, 0.0], [0.0, 0.0, 33.131]], "sites_fractional": [["Ge", 0.0543, 0.0417, 0.4402], ["Ge", 0.1983, 0.2123, 0.4396], ["Ge", 0.9734, 0.4726, 0.4431], ["Ge", 0.2475, 0.7679, 0.4299], ["Ge", 0.4617, 0.9585, 0.4471], ["Ge", 0.7492, 0.2665, 0.4424], ["Ge", 0.5263, 0.5081, 0.4347], ["Ge", 0.6999, 0.7432, 0.4479], ["Ge", 0.1144, 0.3666, 0.3956], ["Sn", 0.3752, 0.1268, 0.3996], ["Ge", 0.1229, 0.8926, 0.3909], ["Sn", 0.3722, 0.6183, 0.3922], ["Ge", 0.6309, 0.373, 0.3915], ["Sn", 0.8708, 0.1161, 0.4003], ["Ge", 0.6073, 0.8715, 0.3959], ["Sn", 0.8716, 0.6426, 0.4028], ["Ge", 0.9937, 0.247, 0.3509], ["Ge", 0.2539, 0.0032, 0.3488], ["Ge", 0.0019, 0.7576, 0.3516], ["Ge", 0.2387, 0.4877, 0.3506], ["Ge", 0.5032, 0.2525, 0.3508], ["Ge", 0.741, 0.9911, 0.3526], ["Ge", 0.5009, 0.7497, 0.3487], ["Ge", 0.7536, 0.5043, 0.3519], ["Ge", 0.125, 0.125, 0.3076], ["Ge", 0.375, 0.375, 0.3076], ["Ge", 0.125, 0.625, 0.3076], ["Ge", 0.375, 0.875, 0.3076], ["Ge", 0.625, 0.125, 0.3076], ["Ge", 0.875, 0.375, 0.3076], ["Ge", 0.625, 0.625, 0.3076], ["Ge", 0.875, 0.875, 0.3076], ["Ge", 0.0041, 0.9959, 0.2653], ["Ge", 0.2459, 0.2541, 0.2653], ["Ge", 0.0041, 0.4959, 0.2653], ["Ge", 0.2459, 0.7541, 0.2653], ["Ge", 0.5041, 0.9959, 0.2653], ["Ge", 0.7459, 0.2541, 0.2653], ["Ge", 0.5041, 0.4959, 0.2653], ["Ge", 0.7459, 0.7541, 0.2653], ["Ge", 0.125, 0.375, 0.2201], ["Sn", 0.375, 0.125, 0.2201], ["Ge", 0.125, 0.875, 0.2201], ["Sn", 0.375, 0.625, 0.2201], ["Ge", 0.625, 0.375, 0.2201], ["Sn", 0.875, 0.125, 0.2201], ["Ge", 0.625, 0.875, 0.2201], ["Sn", 0.875, 0.625, 0.2201], ["Ge", 0.0041, 0.2541, 0.1749], ["Ge", 0.2459, 0.9959, 0.1749], ["Ge", 0.0041, 0.7541, 0.1749], ["Ge", 0.2459, 0.4959, 0.1749], ["Ge", 0.5041, 0.2541, 0.1749], ["Ge", 0.7459, 0.9959, 0.1749], ["Ge", 0.5041, 0.7541, 0.1749], ["Ge", 0.7459, 0.4959, 0.1749], ["Ge", 0.125, 0.125, 0.1327], ["Ge", 0.375, 0.375, 0.1327], ["Ge", 0.125, 0.625, 0.1327], ["Ge", 0.375, 0.875, 0.1327], ["Ge", 0.625, 0.125, 0.1327], ["Ge", 0.875, 0.375, 0.1327], ["Ge", 0.625, 0.625, 0.1327], ["Ge", 0.875, 0.875, 0.1327], ["Ge", 0.0015, 0.0002, 0.0908], ["Ge", 0.241, 0.2582, 0.0906], ["Ge", 0.0006, 0.4995, 0.0905], ["Ge", 0.2531, 0.748, 0.0912], ["Ge", 0.5058, 0.9961, 0.0888], ["Ge", 0.7515, 0.2502, 0.0891], ["Ge", 0.5024, 0.4996, 0.0895], ["Ge", 0.7529, 0.7477, 0.0889], ["Ge", 0.118, 0.3805, 0.0467], ["Sn", 0.3744, 0.1354, 0.0458], ["Ge", 0.133, 0.8776, 0.0524], ["Sn", 0.3766, 0.6258, 0.0405], ["Ge", 0.64, 0.3888, 0.0475], ["Sn", 0.8773, 0.1219, 0.0399], ["Ge", 0.6365, 0.8734, 0.0453], ["Sn", 0.8842, 0.6228, 0.0386], ["Ge", 0.9863, 0.2786, 0.9989], ["Ge", 0.2517, 0.9901, 0.0068], ["Ge", 0.0053, 0.7867, 0.0036], ["Ge", 0.2404, 0.4896, 0.0008], ["Ge", 0.5308, 0.252, 0.009], ["Ge", 0.772, 0.9664, 0.996], ["Ge", 0.5488, 0.725, 0.0024], ["Ge", 0.7482, 0.4958, 0.9932], ["Si", 0.0839, 0.4882, 0.6912], ["Mg", 0.5316, 0.1199, 0.7973], ["O", 0.0368, 0.1901, 0.6258], ["Si", 0.3904, 0.9733, 0.652], ["Mg", 0.1733, 0.5651, 0.8489], ["Si", 0.3943, 0.3188, 0.5875], ["O", 0.8626, 0.2121, 0.6802], ["Mg", 0.323, 0.1844, 0.8644], ["O", 0.503, 0.0828, 0.9216], ["Mg", 0.1134, 0.5353, 0.6116], ["Si", 0.9234, 0.4022, 0.8498], ["Mg", 0.1796, 0.2481, 0.651], ["Si", 0.5701, 0.3445, 0.7925], ["O", 0.2735, 0.2534, 0.5956], ["O", 0.1288, 0.672, 0.89], ["O", 0.7753, 0.9184, 0.7835], ["Si", 0.1259, 0.1237, 0.9351], ["O", 0.4091, 0.5984, 0.5247], ["Si", 0.1739, 0.2144, 0.7917], ["O", 0.8462, 0.7368, 0.656], ["O", 0.0533, 0.441, 0.853], ["O", 0.0752, 0.7752, 0.9548], ["Mg", 0.589, 0.9159, 0.5382], ["Si", 0.1667, 0.6769, 0.9349], ["Mg", 0.3615, 0.303, 0.9337], ["O", 0.0014, 0.5766, 0.6642], ["Si", 0.037, 0.9199, 0.756], ["O", 0.6269, 0.1333, 0.9914], ["Si", 0.6436, 0.4606, 0.7148], ["Si", 0.2973, 0.6141, 0.6809], ["O", 0.0453, 0.0462, 0.9042], ["O", 0.8283, 0.2186, 0.6027], ["Mg", 0.7723, 0.1908, 0.5388], ["O", 0.2963, 0.8831, 0.6355], ["O", 0.7083, 0.7997, 0.496], ["Si", 0.3865, 0.8313, 0.9415], ["Mg", 0.7884, 0.9888, 0.5892], ["Mg", 0.6957, 0.6774, 0.7704], ["Si", 0.6928, 0.5107, 0.5703], ["O", 0.4287, 0.409, 0.6226], ["O", 0.1439, 0.0346, 0.9729], ["O", 0.0001, 0.4947, 0.4946], ["O", 0.0256, 0.4432, 0.5715], ["O", 0.4368, 0.0563, 0.6159], ["O", 0.9045, 0.8839, 0.9802], ["O", 0.5899, 0.0343, 0.7529], ["Mg", 0.9876, 0.264, 0.576], ["O", 0.0457, 0.2311, 0.952], ["Si", 0.7008, 0.5256, 0.8976], ["Si", 0.6735, 0.9224, 0.7482], ["Si", 0.9314, 0.4475, 0.5347], ["Si", 0.2153, 0.073, 0.72], ["O", 0.3986, 0.5209, 0.6896], ["O", 0.2476, 0.1754, 0.919], ["Si", 0.4877, 0.9937, 0.883], ["Si", 0.9819, 0.7122, 0.6517], ["O", 0.8087, 0.4585, 0.8744], ["O", 0.0372, 0.9806, 0.4884], ["O", 0.5687, 0.5049, 0.8848], ["Mg", 0.8604, 0.4606, 0.7467], ["Si", 0.602, 0.16, 0.9428], ["Si", 0.9074, 0.1535, 0.6386], ["O", 0.7296, 0.941, 0.7039], ["O", 0.1871, 0.5711, 0.7081], ["Si", 0.555, 0.1275, 0.6047], ["Si", 0.6071, 0.7563, 0.5974], ["O", 0.5181, 0.9873, 0.4929], ["O", 0.9278, 0.7021, 0.8361], ["O", 0.8629, 0.6232, 0.7641], ["O", 0.8804, 0.0157, 0.6363], ["O", 0.8149, 0.5288, 0.5438], ["O", 0.0488, 0.8088, 0.6767], ["O", 0.5184, 0.7816, 0.9507], ["Mg", 0.6661, 0.8157, 0.9176], ["Mg", 0.6113, 0.0549, 0.6909], ["Si", 0.0594, 0.7781, 0.5617], ["O", 0.4777, 0.4274, 0.476], ["Si", 0.0092, 0.024, 0.5351], ["O", 0.7029, 0.7179, 0.8267], ["Mg", 0.3377, 0.2992, 0.7445], ["O", 0.6617, 0.6345, 0.9871], ["Si", 0.4274, 0.3962, 0.6709], ["Mg", 0.2227, 0.2171, 0.5403], ["Mg", 0.7541, 0.0191, 0.888], ["O", 0.8722, 0.0457, 0.5417], ["O", 0.0551, 0.9196, 0.5648], ["O", 0.2639, 0.1401, 0.7606], ["O", 0.3908, 0.9007, 0.8993], ["O", 0.5015, 0.4454, 0.8154], ["O", 0.1215, 0.1556, 0.7008], ["O", 0.2277, 0.3433, 0.7862], ["O", 0.3379, 0.5399, 0.8619], ["Si", 0.9741, 0.6715, 0.7898], ["O", 0.4802, 0.2632, 0.7688], ["O", 0.1333, 0.4106, 0.6549], ["Mg", 0.824, 0.3117, 0.9211], ["O", 0.2976, 0.7257, 0.9424], ["O", 0.2599, 0.6259, 0.6334], ["Mg", 0.2111, 0.838, 0.6857], ["O", 0.441, 0.0702, 0.8457], ["O", 0.96, 0.7358, 0.5327], ["O", 0.6398, 0.2518, 0.8194], ["O", 0.8874, 0.3169, 0.531], ["O", 0.0769, 0.1436, 0.5436], ["O", 0.3448, 0.7349, 0.6983], ["O", 0.2407, 0.2574, 0.4859], ["Mg", 0.9774, 0.8867, 0.9196], ["O", 0.1807, 0.16, 0.8361], ["O", 0.8852, 0.3928, 0.8023], ["O", 0.8418, 0.0717, 0.8411], ["O", 0.8319, 0.1397, 0.7688], ["O", 0.6578, 0.6463, 0.5707], ["Mg", 0.8043, 0.2372, 0.8159], ["O", 0.3402, 0.2987, 0.6864], ["O", 0.1789, 0.6779, 0.4633], ["O", 0.7159, 0.4664, 0.6154], ["O", 0.6095, 0.9322, 0.8764], ["O", 0.1542, 0.5625, 0.9637], ["O", 0.5058, 0.2381, 0.5803], ["O", 0.9547, 0.9842, 0.7251], ["O", 0.7453, 0.6607, 0.8987], ["O", 0.6199, 0.1653, 0.646], ["O", 0.7158, 0.1795, 0.9162], ["O", 0.374, 0.3846, 0.5449], ["O", 0.91, 0.2706, 0.868], ["O", 0.023, 0.7865, 0.7664], ["Si", 0.4648, 0.4734, 0.5225], ["O", 0.7186, 0.9591, 0.9469], ["O", 0.6396, 0.0633, 0.5724], ["O", 0.3505, 0.8546, 0.457], ["Mg", 0.7314, 0.6078, 0.6596], ["O", 0.3147, 0.0427, 0.6878], ["O", 0.4093, 0.329, 0.8781], ["O", 0.6974, 0.2167, 0.4867], ["O", 0.0326, 0.7076, 0.6054], ["O", 0.6015, 0.7137, 0.6434], ["O", 0.9993, 0.9874, 0.7987], ["O", 0.0168, 0.4282, 0.7278], ["Si", 0.4464, 0.4577, 0.8609], ["Mg", 0.5233, 0.7634, 0.6964], ["O", 0.0414, 0.2229, 0.7796], ["O", 0.8708, 0.3598, 0.9782], ["O", 0.3265, 0.3836, 0.9809], ["O", 0.6052, 0.8023, 0.7484], ["O", 0.6239, 0.6108, 0.4547], ["Mg", 0.7976, 0.7249, 0.5396], ["O", 0.8335, 0.8509, 0.8856], ["O", 0.1699, 0.9447, 0.7374], ["Mg", 0.0714, 0.4187, 0.7851], ["O", 0.6265, 0.598, 0.7158], ["Mg", 0.878, 0.9041, 0.6804], ["O", 0.502, 0.9277, 0.6753], ["Mg", 0.2646, 0.662, 0.5113], ["Mg", 0.958, 0.1656, 0.7273], ["Si", 0.8056, 0.736, 0.8568], ["O", 0.359, 0.9121, 0.9802], ["Mg", 0.7404, 0.3125, 0.6482], ["O", 0.853, 0.3807, 0.4423], ["Mg", 0.0148, 0.1246, 0.851], ["O", 0.7097, 0.8435, 0.5802], ["O", 0.7171, 0.4593, 0.9414], ["Si", 0.8589, 0.0254, 0.7945], ["O", 0.6589, 0.412, 0.7611], ["O", 0.4888, 0.8065, 0.5785], ["Mg", 0.3247, 0.7575, 0.5972], ["O", 0.5236, 0.2785, 0.9545], ["O", 0.5592, 0.3773, 0.6884], ["O", 0.1951, 0.7391, 0.556], ["O", 0.77, 0.4446, 0.6945], ["O", 0.591, 0.4509, 0.5443], ["O", 0.0827, 0.5873, 0.7949]]}, "definitions": "The barrier for holes is the channel's valence edge less the insulator's, and that for electrons is the insulator's conduction edge less the channel's. By our own rule, the glass's valence edge passes over one filled level for every 20 anions, which in oxides usually puts it 0.2 to 0.7 eV under the highest, and with nitrogen can put it further. Its conduction edge passes over up to as many empty levels that are spread over fewer than ten atoms.", "notes_on_the_results": {"caveats": ["The channel has next to no gap in this calculation, and any that the real one has would lower the barrier for electrons."]}, "run_times": ["r²SCAN and HSE06 on the channel's crystal in our DFT code (8 atoms): 55 s on 16 vCPUs (Intel Xeon).", "melt, quench and vibrations of the glass with PET-MAD, 6 runs (120 atoms): 3,242 to 4,259 s each on 4 vCPUs (AMD EPYC).", "r²SCAN relaxation of the glass in our DFT code, 6 runs (120 atoms): 161 to 710 s each on 16 vCPUs (Intel Xeon).", "levels of the glass in our DFT code, once with HSE06 and twice with dielectric-dependent PBE0, 6 runs (120 atoms): 285 to 844 s each on 16 vCPUs (AMD EPYC, Intel Xeon).", "melt and quench of the insulator on the channel with PET-MAD, 10 runs (259 atoms): 1,016 to 1,656 s each on 16 vCPUs (AMD EPYC).", "r²SCAN relaxation of the stack in our DFT code, 10 runs (259 atoms): 258 to 448 s each on 16 vCPUs (AMD EPYC, Intel Xeon)."]}